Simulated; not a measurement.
{"formula": "Sc8Ni2Rh", "space_group": "C2/m", "property": "optical response and colour of a metal", "method": {"name": "r²SCAN", "program": "dft", "known_error": "In our tests on 21 metals, its reflectance near 633 nm missed the measured one by 4 percentage points in the median, but by 19 to 28 in copper, TiN and AuAl₂, and in an earlier test by 38 in VN."}, "notes": ["The spectrum is that of independent particles, without local fields or spin–orbit coupling. The free electrons' damping isn't calculated, but taken as 0.1 eV. The transitions between bands are smeared by 0.1 eV, and their lifetimes, which would smooth peaks and dips, are left out.", "A reflectance is a flat surface's at normal incidence, and the colour is that of its mirror reflection in daylight. They and ε are means over polarisations. The film is free-standing and has that mean ε, and the sunlight is AM1.5G. The sphere is far smaller than the wavelength, and a value for a range is a mean over photon energy. The dip is the lowest clear local minimum from 390 to 750 nm, and its place is only rough.", "The lowest plasmon is taken as the first energy at which ε₁ rises through zero with an ε₂ under 2, or under 5 if that zero is sharp. The strongest peak of energy loss can lie far higher. Over 8 eV ε₁ often grazes zero, so the plasmon can be many eV wide, and another zero could have counted. Its energy hasn't been tested against measurement."], "values": {"unscreened_plasma_energy_of_free_electrons_eV": 1.81, "least_unscreened_plasma_energy_over_polarisations_eV": 1.38, "polarisation_of_plasmon_and_onset": "in the direction in which the crystal conducts best", "lowest_plasmon_eV": 13.02, "interband_onset_eV": null, "reflectance_percent": {"450 nm": 45, "550 nm": 46, "633 nm": 49, "650 nm": 49}, "permittivity_at_633_nm": {"ε1": 2.0, "ε2": 16}, "dip_in_reflectance": {"wavelength_nm": 450, "reflectance_percent": 45}, "interband_ε2": {"0.5 eV": 53, "0.75 eV": 38, "1 eV": 30, "1.25 eV": 23, "1.5 eV": 22, "2 eV": 16, "3 eV": 15, "5 eV": 6.5}, "colour_CIELAB": {"L*": 74, "a*": 2, "b*": 1, "C*": 2}, "sunlight_absorbed_by_an_opaque_piece_percent": 48, "daylight_through_a_10_nm_film_percent": 29, "width_of_hyperbolic_range_eV": 0.0, "absorption_of_a_small_sphere_in_water_um2_per_um3": {"400 to 700 nm": 15, "700 to 1350 nm": 5.6}, "mean_interband_ε2_from_800_to_2500_nm": 31}, "structure": {"cell": {"a": 15.719, "b": 4.679, "c": 6.238, "beta": 109.16}, "sites": [["Sc", "4i", 0.0979, 0, 0.453], ["Sc", "4i", 0.1721, 0, 0.9747], ["Sc", "4i", 0.3046, 0, 0.6908], ["Sc", "4i", 0.4667, 0, 0.2097], ["Ni", "4i", 0.3186, 0, 0.3041], ["Rh", "2a", 0, 0, 0]], "relaxed_in": "r²SCAN", "starting_structure": "a calculated one from the Alexandria database"}, "ground_state": {"method": "r²SCAN", "program": "dft", "energy_above_hull_meV_per_atom": 0, "magnetic_order": "none"}, "notes_on_the_results": {"notes": ["The free electrons' plasma energy is 1.81 eV (2.2 along b, 1.8 at 6° from c and 1.4 nearly perpendicular to the bc plane). The plasmon is given for light polarised in the direction in which the crystal conducts best. That polarisation's ε₁ first rises through zero at 0.48 eV, but with an ε₂ of 42 that is too damped to count as a plasmon. The lowest zero that is sharp, or has little loss, is the plasmon at 13.02 eV.", "For light polarised in the direction in which the crystal conducts best, the ε₂ of the transitions between bands is already over 1 at 0.3 eV, the lowest energy that is looked at, so no onset is given. A clear window, in which it stays under 1 just above the plasmon, is looked for only where the plasmon lies under 5 eV.", "At 633 nm, by axis, ε is −0.77 + 15i at 25° from c, 1.1 + 19i at 44° from a and 5.6 + 15i along b. Depending on the polarisation, the reflectance runs from 45 to 52%, a contrast of 7 points.", "The absorption of a small sphere of it in water has no strong, clear peak between 0.5 and 5 eV, but rises to 82 μm² per μm³ by 5 eV. The sphere's plasmon needs ε₁ near −3.5 and a small ε₂.", "From 1.02 eV to 2.01 eV, ε₁ is negative for one polarisation and positive for another, and that is the widest of several such stretches. But to count as hyperbolic it has to be larger in size than ε₂ in both, and no such range is 0.05 eV wide. Within that stretch it comes nearest at 1.20 eV, where ε is −4.9 + 30i at 27° from c and 9.6 + 21i at 46° from a."]}, "run_times": {"this_property": ["r²SCAN single point with independent-particle optics (11 atoms, 315 k-points, 189 bands, k·p interpolation between the k-points): 62 s on 16 vCPUs (AMD EPYC)."]}}